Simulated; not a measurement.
{"material": "Ca(001) on B-ended TiB₂(0001) (aluminium diboride structure)", "family": "metal films on borides", "design": {"metal": "Ca(001)", "substrate": "TiB2(0001):B"}, "interface": "Ca(001) on B-ended TiB₂(0001) (aluminium diboride structure)", "metal_structure": "fcc", "model": "A clean film on a clean face, at 0 K. It is strained to a common cell with at least six of its atoms to a layer, and never to a smaller one or a multiple of that, even where the two lattices match, so it usually meets the face at many different sites. The work of adhesion is the work to part them, or twice the metal's surface energy if that is less. The contact angle follows from it by the Young–Dupré equation.", "method": "r²SCAN+rVV10 with PAW at 450 eV, in the DFT code. The learned potential PET-MAD searched for the face's reconstruction and the film's placing, and DFT relaxed the lowest that it found, with the ceramic's lower half held and the film's outer layers rigid. There is no dipole correction. Each material's crystal and surface energy, and an insulator's band edges, were calculated once beforehand, and aren't among this design's timed runs.", "check_against_measurements": {"summary": "The work of adhesion was compared with published wetting, mostly read at second hand (Samsonov 1973, Passerone 2006 and 2007, and others). Nearly all is of liquid drops, whose works were divided by 0.78, the median ratio of the liquids' measured tensions to the calculated surface energies. On 18 pairs, changes were 1.21 J/m² off, against 1.36 for predicting none. All 18 were calculated to wet fully, though 13 were measured at over 90°, perhaps on oxidised faces. Each value is then twice the metal's surface energy, whatever the substrate. With one disputed pair, Cu on TiB₂, the method is no better than predicting no change. The height is unchecked. Those pairs are all on TiB₂, ZrB₂ and HfB₂, so the other borides are unchecked, as are films of Sb, Bi and compounds.", "properties": {"work of adhesion": {"bar": "missed, with an error in a change of 1.21 J/m² where at most 0.45 was allowed, and 55% of signs right where 80% were needed", "least_change_taken_as_resolved": "1.3 J/m²"}}}, "caution": "Some of these results are doubtful; see the notes after them.", "work_of_adhesion_J_per_m2": 1.1, "work_to_part_J_per_m2": 3.33, "work_to_part_before_sides_relax_J_per_m2": 3.75, "work_to_part_by_PET_MAD_J_per_m2": 2.63, "given_back_as_sides_relax_J_per_m2": {"film": 0.32, "ceramic": 0.09}, "contact_angle_degrees": 0, "metal_surface_energy_J_per_m2": 0.55, "ceramic_surface_energy_mean_of_both_faces_J_per_m2": 4.68, "first_layer_above_highest_ceramic_atom_angstrom": 2.01, "first_layer_to_nearest_ceramic_atom": {"Ca–Ti": {"least_angstrom": 3.65, "mean_angstrom": 3.71, "film_atoms": 6, "film_atoms_near_the_least": 6, "near_means_within_angstrom": 0.35}, "Ca–B": {"least_angstrom": 2.47, "mean_angstrom": 2.54, "film_atoms": 6, "film_atoms_near_the_least": 6, "near_means_within_angstrom": 0.35}}, "in_the_top_angstrom_of_a_cell_of_the_bare_face": "2 B", "area_angstrom2": 94.9, "film_principal_strains": [0.0493, -0.0202], "angle_as_laid_between_film_shortest_in_plane_bond_and_face_shortest_repeat_degrees": 0.0, "k_mesh": [3, 3, 1], "structure_relaxed_by_PET_MAD": {"cell_angstrom": [[-9.068, 0.0, 0.0], [3.023, -10.47, 0.0], [0.0, 0.0, 29.803]], "elements": ["Ti", "Ti", "Ti", "Ti", "Ti", "Ti", "Ti", "Ti", "Ti", "Ti", "Ti", "Ti", "B", "B", "B", "B", "B", "B", "B", "B", "B", "B", "B", "B", "B", "B", "B", "B", "B", "B", "B", "B", "B", "B", "B", "B", "Ti", "Ti", "Ti", "Ti", "Ti", "Ti", "Ti", "Ti", "Ti", "Ti", "Ti", "Ti", "B", "B", "B", "B", "B", "B", "B", "B", "B", "B", "B", "B", "B", "B", "B", "B", "B", "B", "B", "B", "B", "B", "B", "B", "Ti", "Ti", "Ti", "Ti", "Ti", "Ti", "Ti", "Ti", "Ti", "Ti", "Ti", "Ti", "B", "B", "B", "B", "B", "B", "B", "B", "B", "B", "B", "B", "B", "B", "B", "B", "B", "B", "B", "B", "B", "B", "B", "B", "Ca", "Ca", "Ca", "Ca", "Ca", "Ca", "Ca", "Ca", "Ca", "Ca", "Ca", "Ca", "Ca", "Ca", "Ca", "Ca", "Ca", "Ca", "Ca", "Ca", "Ca", "Ca", "Ca", "Ca"], "positions_angstrom": [[-4.534, -7.853, 5.5], [-6.045, -5.235, 5.5], [-7.556, -2.617, 5.5], [-1.511, -7.853, 5.5], [-3.022, -5.235, 5.5], [-4.534, -2.617, 5.5], [-3.022, -10.47, 5.5], [1.512, -7.853, 5.5], [0.0, -5.235, 5.5], [-1.511, -2.617, 5.5], [0.0, -10.47, 5.5], [-6.045, -10.47, 5.5], [-4.534, -6.108, 7.03], [-6.045, -3.49, 7.03], [-7.556, -0.872, 7.03], [-1.511, -6.108, 7.03], [-3.022, -3.49, 7.03], [-4.534, -0.872, 7.03], [-3.022, -8.725, 7.03], [1.511, -6.108, 7.03], [0.0, -3.49, 7.03], [-1.511, -0.872, 7.03], [0.0, -8.725, 7.03], [-6.045, -8.725, 7.03], [-3.022, -6.98, 7.03], [-4.534, -4.363, 7.03], [-6.045, -1.745, 7.03], [0.0, -6.98, 7.03], [-1.511, -4.363, 7.03], [-3.022, -1.745, 7.03], [-1.511, -9.598, 7.03], [-6.045, -6.98, 7.03], [-7.556, -4.363, 7.03], [0.0, -1.745, 7.03], [1.511, -9.598, 7.03], [-4.534, -9.598, 7.03], [-4.534, -7.853, 8.648], [-6.045, -5.235, 8.648], [-7.556, -2.618, 8.648], [-1.511, -7.853, 8.648], [-3.022, -5.235, 8.648], [-4.534, -2.618, 8.648], [-6.045, 0.0, 8.648], [1.511, -7.853, 8.648], [-0.0, -5.235, 8.648], [-1.511, -2.618, 8.648], [-3.022, 0.0, 8.648], [0.0, 0.0, 8.648], [-4.533, -6.11, 10.244], [-6.048, -3.489, 10.264], [-7.556, -0.875, 10.273], [-1.506, -6.108, 10.249], [-3.022, -3.487, 10.25], [-4.537, -0.872, 10.261], [-3.02, -8.73, 10.262], [1.514, -6.107, 10.258], [0.003, -3.488, 10.263], [-1.51, -0.872, 10.264], [0.001, -8.726, 10.257], [-6.042, -8.73, 10.256], [-3.019, -6.982, 10.253], [-4.534, -4.362, 10.252], [-6.049, -1.744, 10.267], [0.001, -6.979, 10.249], [-1.508, -4.359, 10.256], [-3.024, -1.744, 10.256], [-1.512, -9.6, 10.26], [-6.041, -6.982, 10.252], [-7.556, -4.359, 10.258], [0.002, -1.744, 10.269], [1.515, -9.599, 10.255], [-4.533, -9.602, 10.265], [-4.519, -7.87, 11.888], [-6.045, -5.235, 11.885], [-7.564, -2.617, 11.937], [-1.508, -7.856, 11.892], [-3.015, -5.237, 11.867], [-4.55, -2.615, 11.891], [-6.052, -0.004, 11.93], [1.516, -7.852, 11.882], [0.011, -5.226, 11.895], [-1.506, -2.609, 11.898], [-3.028, 0.004, 11.891], [0.009, -0.011, 11.923], [-4.51, -6.117, 13.338], [-6.028, -3.514, 13.5], [-7.563, -0.871, 13.587], [-1.509, -6.091, 13.377], [-3.035, -3.502, 13.369], [-4.522, -0.879, 13.428], [-3.009, -8.708, 13.52], [1.526, -6.116, 13.48], [-0.026, -3.502, 13.487], [-1.538, -0.861, 13.491], [0.013, -8.712, 13.452], [-6.039, -8.707, 13.389], [-3.014, -6.969, 13.444], [-4.52, -4.37, 13.411], [-6.039, -1.763, 13.506], [0.017, -6.97, 13.385], [-1.521, -4.369, 13.44], [-3.04, -1.742, 13.396], [-1.489, -9.584, 13.482], [-6.037, -6.988, 13.403], [-7.546, -4.389, 13.46], [-0.03, -1.744, 13.575], [1.5, -9.583, 13.391], [-4.527, -9.584, 13.514], [1.413, -2.932, 15.563], [-5.463, -5.605, 15.538], [-1.311, -7.449, 15.503], [2.757, -9.955, 15.563], [-2.754, -10.581, 15.55], [-2.059, -2.707, 15.536], [0.297, -1.382, 18.858], [-5.227, -3.12, 18.733], [-1.758, -4.879, 18.732], [1.706, -6.612, 18.714], [-3.798, -8.322, 18.693], [-0.2, -10.117, 18.665], [1.017, -3.996, 21.529], [-4.524, -5.741, 21.529], [-0.998, -7.486, 21.529], [2.528, -9.231, 21.529], [-3.013, -10.976, 21.529], [-2.509, -2.251, 21.529], [0.262, -1.378, 24.303], [-5.28, -3.124, 24.303], [-1.753, -4.869, 24.303], [1.773, -6.614, 24.303], [-3.768, -8.359, 24.303], [-0.242, -10.104, 24.303]]}, "structure_relaxed_by_DFT": {"cell_angstrom": [[-9.068, 0.0, 0.0], [3.023, -10.47, 0.0], [0.0, 0.0, 29.803]], "elements": ["Ti", "Ti", "Ti", "Ti", "Ti", "Ti", "Ti", "Ti", "Ti", "Ti", "Ti", "Ti", "B", "B", "B", "B", "B", "B", "B", "B", "B", "B", "B", "B", "B", "B", "B", "B", "B", "B", "B", "B", "B", "B", "B", "B", "Ti", "Ti", "Ti", "Ti", "Ti", "Ti", "Ti", "Ti", "Ti", "Ti", "Ti", "Ti", "B", "B", "B", "B", "B", "B", "B", "B", "B", "B", "B", "B", "B", "B", "B", "B", "B", "B", "B", "B", "B", "B", "B", "B", "Ti", "Ti", "Ti", "Ti", "Ti", "Ti", "Ti", "Ti", "Ti", "Ti", "Ti", "Ti", "B", "B", "B", "B", "B", "B", "B", "B", "B", "B", "B", "B", "B", "B", "B", "B", "B", "B", "B", "B", "B", "B", "B", "B", "Ca", "Ca", "Ca", "Ca", "Ca", "Ca", "Ca", "Ca", "Ca", "Ca", "Ca", "Ca", "Ca", "Ca", "Ca", "Ca", "Ca", "Ca", "Ca", "Ca", "Ca", "Ca", "Ca", "Ca"], "positions_angstrom": [[-4.534, -7.853, 5.5], [-6.045, -5.235, 5.5], [-7.556, -2.617, 5.5], [-1.511, -7.853, 5.5], [-3.022, -5.235, 5.5], [-4.534, -2.617, 5.5], [-3.022, -10.47, 5.5], [1.512, -7.853, 5.5], [0.0, -5.235, 5.5], [-1.511, -2.617, 5.5], [0.0, -10.47, 5.5], [-6.045, -10.47, 5.5], [-4.534, -6.108, 7.03], [-6.045, -3.49, 7.03], [-7.556, -0.872, 7.03], [-1.511, -6.108, 7.03], [-3.022, -3.49, 7.03], [-4.534, -0.872, 7.03], [-3.022, -8.725, 7.03], [1.511, -6.108, 7.03], [0.0, -3.49, 7.03], [-1.511, -0.872, 7.03], [0.0, -8.725, 7.03], [-6.045, -8.725, 7.03], [-3.022, -6.98, 7.03], [-4.534, -4.363, 7.03], [-6.045, -1.745, 7.03], [0.0, -6.98, 7.03], [-1.511, -4.363, 7.03], [-3.022, -1.745, 7.03], [-1.511, -9.598, 7.03], [-6.045, -6.98, 7.03], [-7.556, -4.363, 7.03], [0.0, -1.745, 7.03], [1.511, -9.598, 7.03], [-4.534, -9.598, 7.03], [-4.534, -7.853, 8.648], [-6.045, -5.235, 8.648], [-7.556, -2.618, 8.648], [-1.511, -7.853, 8.648], [-3.022, -5.235, 8.648], [-4.534, -2.618, 8.648], [-6.045, 0.0, 8.648], [1.511, -7.853, 8.648], [0.0, -5.235, 8.648], [-1.511, -2.618, 8.648], [-3.022, 0.0, 8.648], [0.0, 0.0, 8.648], [-4.533, -6.11, 10.251], [-6.049, -3.487, 10.264], [-7.556, -0.875, 10.271], [-1.507, -6.108, 10.255], [-3.022, -3.487, 10.254], [-4.538, -0.872, 10.266], [-3.021, -8.731, 10.262], [1.513, -6.106, 10.26], [0.004, -3.487, 10.263], [-1.509, -0.873, 10.263], [0.0, -8.726, 10.261], [-6.042, -8.73, 10.262], [-3.02, -6.983, 10.258], [-4.534, -4.36, 10.258], [-6.05, -1.743, 10.268], [0.002, -6.979, 10.255], [-1.508, -4.359, 10.262], [-3.023, -1.742, 10.261], [-1.514, -9.599, 10.261], [-6.042, -6.982, 10.255], [-7.557, -4.358, 10.262], [0.003, -1.744, 10.269], [1.514, -9.6, 10.259], [-4.531, -9.603, 10.266], [-4.523, -7.863, 11.871], [-6.044, -5.233, 11.862], [-7.56, -2.616, 11.914], [-1.509, -7.854, 11.869], [-3.016, -5.236, 11.852], [-4.545, -2.614, 11.874], [-6.05, -0.004, 11.906], [1.515, -7.853, 11.862], [0.007, -5.228, 11.882], [-1.506, -2.611, 11.875], [-3.025, 0.005, 11.873], [0.008, -0.007, 11.896], [-4.512, -6.115, 13.338], [-6.029, -3.515, 13.487], [-7.563, -0.871, 13.547], [-1.509, -6.096, 13.379], [-3.033, -3.499, 13.369], [-4.524, -0.876, 13.427], [-3.009, -8.708, 13.503], [1.528, -6.119, 13.476], [-0.025, -3.5, 13.462], [-1.533, -0.861, 13.472], [0.012, -8.711, 13.459], [-6.041, -8.711, 13.384], [-3.013, -6.968, 13.446], [-4.521, -4.372, 13.419], [-6.04, -1.759, 13.487], [0.015, -6.973, 13.387], [-1.524, -4.365, 13.449], [-3.037, -1.742, 13.388], [-1.491, -9.582, 13.467], [-6.037, -6.986, 13.399], [-7.547, -4.389, 13.451], [-0.028, -1.743, 13.533], [1.504, -9.584, 13.389], [-4.529, -9.586, 13.492], [1.402, -2.921, 15.554], [-5.494, -5.639, 15.55], [-1.278, -7.42, 15.542], [2.744, -9.927, 15.589], [-2.752, -10.567, 15.556], [-2.094, -2.684, 15.563], [0.279, -1.394, 18.848], [-5.252, -3.092, 18.734], [-1.769, -4.874, 18.782], [1.688, -6.603, 18.75], [-3.818, -8.344, 18.7], [-0.207, -10.101, 18.691], [1.013, -3.993, 21.528], [-4.529, -5.738, 21.528], [-1.002, -7.483, 21.528], [2.524, -9.228, 21.528], [-3.017, -10.973, 21.528], [-2.514, -2.248, 21.528], [0.257, -1.375, 24.302], [-5.284, -3.12, 24.302], [-1.758, -4.866, 24.302], [1.768, -6.611, 24.302], [-3.773, -8.356, 24.302], [-0.247, -10.101, 24.302]]}, "work_of_adhesion_is_capped": "The calculated work to part is larger than the metal's own work of cohesion, so the work of adhesion is the latter. The work to part is the interface's, and a margin of under about 0.1 J/m² doesn't settle which would break first.", "notes_on_the_results": {"warnings": ["The first layer's atoms have moved sideways against one another by 0.8 Å in rms, so that layer has turned or rearranged under the rest of the film, and the results are for that structure. In PET-MAD this placing takes 2.63 J/m² to part, against a median of 2.62 for all 16."]}, "run_times": ["search of a film's placings with PET-MAD (132 atoms): 95 s on 16 vCPUs (AMD EPYC).", "r²SCAN+rVV10 relaxation of a slab, 5 runs (24 to 132 atoms): 42 to 510 s each on 16 vCPUs (AMD EPYC, Intel Xeon)."]}